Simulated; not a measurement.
{"formula": "HfCo8Zn3", "space_group": "P3m1", "property": "plasma frequency and Fermi velocity", "method": {"name": "r²SCAN", "program": "The DFT code and BoltzTraP2 26.3.1", "known_error": "In our tests on 28 metals, its plasma frequencies missed the measured ones by 13% in the median and were mostly too high, most of all in the magnets Fe and FeSn, at 1.7 and 2.6 times the measured."}, "notes": ["BoltzTraP2 interpolated the bands from 173 irreducible k-points. The sums over the Fermi surface are at 300 K, without spin–orbit coupling. The plasma frequency is Drude's, unscreened. All electrons are taken to have one mean free path λ, which isn't calculated. Correlations that make electrons heavier are left out.", "These are the figures of the magnetic order that is given, and can change much with that order.", "The remaining notes are on the crystal's structure and ground state.", "r²SCAN puts the magnetic metals Cr, Fe and Co too low in energy beside many of their compounds, so one that has been made can seem unstable, most of all where that element is among its competing phases.", "r²SCAN can give a metal moments that are too large, or that the real one lacks, and can choose the wrong order."], "structure": {"cell": {"a": 4.738, "c": 7.703}, "sites": [["Hf", "1a", 0, 0, 0], ["Co", "1b", "1/3", "2/3", 0.067], ["Co", "1b", "1/3", "2/3", 0.5698], ["Co", "3d", 0.1636, 0.8364, 0.3192], ["Co", "3d", 0.5046, 0.4954, 0.8121], ["Zn", "1a", 0, 0, 0.6205], ["Zn", "1c", "2/3", "1/3", 0.1384], ["Zn", "1c", "2/3", "1/3", 0.5059]], "relaxed_in": "r²SCAN", "starting_structure": "a calculated one from the Alexandria database"}, "values": {"plasma_frequency_eV": 3.93, "rms_fermi_velocity_1e5_m_per_s": 2.98, "resistivity_times_mean_free_path_1e-16_ohm_m2": 11.6, "lowest_plasma_frequency_eV": 3.79, "highest_plasma_frequency_eV": 4.21, "resistivity_times_mean_free_path_along_best_axis_1e-16_ohm_m2": 11.1, "resistivity_times_mean_free_path_along_worst_axis_1e-16_ohm_m2": 12.8, "spin_polarisation_of_current_percent": 37}, "ground_state": {"method": "r²SCAN", "program": "dft", "energy_above_hull_meV_per_atom": 83, "magnetic_order": "ferromagnetic"}, "notes_on_the_results": {"notes": ["The plasma frequency is 3.79 eV in the ab plane and 4.21 along c, with a root mean square of 3.93.", "The resistivity times λ is 11.1 × 10⁻¹⁶ Ω m² in the ab plane and 12.8 along c, with a harmonic mean of 11.6.", "The mean plasma frequency is 3.26 eV for the majority spin and 2.21 eV for the minority spin, which add in squares. In these sums the two spins have 0.17 and 0.67 states per eV and atom, with root-mean-square velocities of 5.53 and 1.87 × 10⁵ m/s. With one relaxation time, the current's spin polarisation is 37%, in favour of the majority spin."]}, "run_times": {"this_property": ["r²SCAN single point with band energies, 3 runs (12 atoms, 864 k-points, spin-polarised): from 24 s (bands at 69 k-points) to 2.4 min (bands at 320 k-points) on 16 vCPUs, summing to 4.5 min.", "BoltzTraP2, band interpolation and Boltzmann transport, 2 runs (12 atoms, 21 bands): 14 s (69 irreducible k-points) and 15 s (173 irreducible k-points) on 4 vCPUs (Intel Xeon).", "Together these used 74 vCPU-minutes."]}}